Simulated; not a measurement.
{"formula": "CuAg3In", "space_group": "P-1", "property": "Bader charges", "method": {"name": "r²SCAN, with Bader's analysis of the density", "program": "our DFT code", "known_error": "In our tests on over 100 crystals, our DFT code's and VASP's mean charges of an element differed by 0.01 e in the median, and by about 0.3 e at most, in perchlorates, where our DFT code's match a calculation with all the electrons."}, "notes": ["A Bader charge is not an oxidation state: in a salt it's usually smaller, and in an alloy it also counts how the atoms share the space.", "Our own script averages the atoms' charges, and gives any maximum of the density on a bond between two like atoms of a non-metal or metalloid to those atoms.", "Electrons between the atoms, as in an electride, count as an atom's unless the density has a maximum there."], "values": {"mean_charges_e": {"Cu": 0.0, "Ag": -0.13, "In": 0.38}, "mean_basin_volumes_Å3": {"Cu": 13.5, "Ag": 17.9, "In": 18.0}}, "structure": {"cell": {"a": 5.175, "b": 5.918, "c": 5.991, "alpha": 103.75, "beta": 91.88, "gamma": 105.98}, "sites": [["Cu", "1a", 0, 0, 0], ["Cu", "1c", 0, 0.5, 0], ["Ag", "2i", 0.1968, 0.3937, 0.3754], ["Ag", "2i", 0.2039, 0.8932, 0.3743], ["Ag", "2i", 0.3689, 0.7917, 0.8067], ["In", "2i", 0.3628, 0.2847, 0.7946]], "relaxed_in": "r²SCAN", "starting_structure": "a calculated one from the Alexandria database"}, "ground_state": {"method": "r²SCAN", "program": "our DFT code", "energy_above_hull_meV_per_atom": 64, "magnetic_order": "none"}, "run_times": {"this_property": ["Our DFT code, r²SCAN single point with Bader charges (10 atoms, 560 k-points): 22 s on 16 vCPUs (AMD EPYC)."]}}